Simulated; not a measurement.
{"formula": "Y4Al2O9", "space_group": "P2_1/c", "property": "point defect", "of": {"defect": "Co on Y's site", "site": ["Y", "4e", 0.2764, 0.0941, 0.8051]}, "method": {"name": "r²SCAN supercell at one k-point, searched from several starting structures in PBEsol, corrected for its size, and set against HSE06's band edges", "program": "VASP 6.6.1, with our DFT code for the band edges and the permittivity, and pydefect 0.10.1 for the correction", "known_error": "Twenty-nine levels of Ti to Cu, nearly all in tetrahedral semiconductors, were 0.2 eV from measured ones on average, but both in gaps of over 3.5 eV were 0.8 too high; formation energies were 0.5 eV off for Schottky and Frenkel pairs, nearly all in halides, and a like calculation of neutral oxygen vacancies was 0.8 eV off."}, "notes": ["The remaining notes are on the crystal's structure and ground state.", "The gap in r²SCAN is typically 20 to 30% too narrow, by our tests."], "caution": "Some of these results are doubtful; see the notes after them.", "values": {"host_band_gap_eV": 6.13, "stable_charges": [2, 1, 0, -1, -2, -3], "transition_levels": [{"charges": "+2/+1", "above_valence_band_eV": 0.82, "below_conduction_band_eV": 5.3}, {"charges": "+1/0", "above_valence_band_eV": 1.39, "below_conduction_band_eV": 4.74}, {"charges": "0/-1", "above_valence_band_eV": 2.81, "below_conduction_band_eV": 3.32}, {"charges": "-1/-2", "above_valence_band_eV": 5.33, "below_conduction_band_eV": 0.8}, {"charges": "-2/-3", "above_valence_band_eV": 5.94, "below_conduction_band_eV": 0.19}], "formation_energy_with_fermi_level_at_valence_band_top_eV": {"+3": 0.12, "+2": -0.35, "+1": 0.47, "0": 1.86, "-1": 4.67, "-2": 10.0, "-3": 15.94, "-4": 22.34}, "formation_energy_with_fermi_level_in_mid_gap_eV": 1.61, "growth_for_these_energies": {"favours_the_defect": "most", "chemical_potentials_from_elements_at_0_K_eV": {"Co": -1.72, "Y": -8.03}, "in_equilibrium_with": ["the phases into which the crystal would decompose, in its place", "O₂ gas at 1000 K and 1 bar", "solid YAlO₃ from the Materials Project", "solid Co₃O₄ from the Materials Project"]}, "unpaired_electrons": {"+2": 2, "+1": 3, "0": 4, "-1": 3, "-2": 2, "-3": 1}, "capture_of_a_carrier": {"charge_before": 0, "captures": "electron", "zero_phonon_line_eV": 3.32, "relaxation_energy_eV": 1.23, "mean_phonon_energy_meV": 66, "huang_rhys_factor": 18.5, "classical_barrier_to_nonradiative_capture_eV": 0.89, "emission_peak_if_radiative_eV": 2.09, "emission_width_at_300_K_eV": 0.73}}, "structure": {"cell": {"a": 7.347, "b": 10.415, "c": 11.135, "beta": 108.35}, "sites": [["Y", "4e", 0.0852, 0.117, 0.4117], ["Y", "4e", 0.2321, 0.6118, 0.7131], ["Y", "4e", 0.2764, 0.0941, 0.8051], ["Y", "4e", 0.4092, 0.6326, 0.0587], ["Al", "4e", 0.0883, 0.6801, 0.3842], ["Al", "4e", 0.4551, 0.1748, 0.1243], ["O", "4e", 0.0258, 0.5244, 0.3293], ["O", "4e", 0.0332, 0.2286, 0.7477], ["O", "4e", 0.1134, 0.7366, 0.5366], ["O", "4e", 0.1891, 0.0033, 0.6064], ["O", "4e", 0.3185, 0.7228, 0.3824], ["O", "4e", 0.3218, 0.2366, 0.9779], ["O", "4e", 0.3334, 0.0002, 0.3911], ["O", "4e", 0.4329, 0.0104, 0.1414], ["O", "4e", 0.4759, 0.2418, 0.7659]], "relaxed_in": "r²SCAN", "starting_structure": "a calculated one from the Materials Project"}, "ground_state": {"method": "r²SCAN", "program": "our DFT code", "energy_above_hull_meV_per_atom": 22, "magnetic_order": "none"}, "notes_on_the_results": {"notes": ["Charges from +4 to −4 were calculated, in a supercell of 120 atoms whose images lie 11.2 Å apart. There, at one mean-value k-point, away from Γ, VASP relaxed 48 defect structures with PBEsol, and then, with r²SCAN, the best at each charge that the defect held. A relaxation stops, often at its first step in the second functional, once it is predicted to gain under 4 meV more in the first or 8 meV in the second, and that gain is counted. One that runs out of steps may have up to 50 meV left. The size correction (after Kumagai and Oba) uses a static permittivity of 12.4 to 14.3 by axis. Of three sites it is on the one that is lowest at a charge of 0, by 0.55 and 0.70 eV in PBEsol. Its other charges were started only there, and on another site its levels may differ. Of the four sites that Y has, only three were calculated.", "Aligned by the mean electrostatic potential, HSE06's valence-band top lies 0.77 eV below r²SCAN's, and its conduction-band bottom 0.21 eV above r²SCAN's, whose gap is 5.14 eV with the supercell's settings. Unless it is said below, a deep level stays put while those edges move, so its depth changes by that edge's shift.", "At a charge of 0, with four unpaired electrons and 79% of the atoms' spin on one Co, it has 5 O at 1.83 to 2.22 Å, where Y had 6 O at 2.20 to 2.37 Å (of which 1 O is now 3.02 Å away), and lies 0.5 Å off the site. At a charge of −1, with three unpaired electrons and 92% of the atoms' spin on one Co, it has 4 O at 2.02 to 2.11 Å, where Y had 6 O at 2.20 to 2.37 Å (of which 2 O are now 2.52 to 2.94 Å away), and lies 0.4 Å off the site. At a charge of +1, with three unpaired electrons and 80% of the atoms' spin on one Co, it has 5 O at 1.83 to 2.05 Å, where Y had 6 O at 2.20 to 2.37 Å (of which 1 O is now 3.01 Å away), and lies 0.5 Å off the site. At a charge of +2, with two unpaired electrons and 64% of the atoms' spin on one Co, it has 6 O at 1.73 to 2.07 Å, where Y had 6 O at 2.20 to 2.37 Å. At a charge of −2, with two unpaired electrons and 95% of the atoms' spin on one Co, it has 3 O at 1.97 to 2.03 Å, where Y had 6 O at 2.20 to 2.37 Å (of which 3 O are now 2.96 to 3.25 Å away), and lies 1.0 Å off the site.", "At a charge of −4 it or the atoms near it can rearrange, but the best such structure that was found misses being stable by 0.28 eV where it comes nearest: it has 2 O at 1.84 to 1.88 Å, where Y had 6 O at 2.20 to 2.37 Å (of which 4 O are now 2.56 to 4.09 Å away), and lies 1.5 Å off the site.", "These energies put the crystal 22 meV per atom above its competing phases of other formulas, which is within the functional's error, so it is taken as level with them, which narrows the chemical potentials' range or fixes them.", "At a charge of 0 the defect can capture an electron from the conduction-band bottom, which frees 3.32 eV. The atoms then move, by 2.4 amu^½ Å in mass-weighted distance, and give 1.23 eV to phonons, so the emission peaks at 2.09 eV. Of that relaxation, 0.35 eV is the correction for the cell's size, mostly for the ions' polarisation beyond it. The motion and its forces are only those within the cell. By the forces that set off that motion, the phonons' mean energy is 66 meV, and so the Huang–Rhys factor is 19. That makes the band 0.67 eV wide at half its height in the cold, and 0.73 eV at 300 K. The two states' parabolas cross 0.89 eV up, which is the classical barrier to capture without light. Any error in HSE06's gap passes into these energies. Stiff modes rule the phonons' mean energy, so the Huang–Rhys factor is a lower bound. This isn't the light of a transition within Co's own d or f shells, which wasn't calculated. The electron is taken from its band's edge, though by this method it first traps itself in this crystal, by perhaps 0.42 eV, which would lower the zero-phonon line by as much. In our tests in GaN, this method's emission peaks were 0.15 to 0.9 eV too low.", "Where Co has a partly filled d or f shell, its levels are less sure, since r²SCAN misplaces such a shell. That near the conduction-band bottom, and at so high a charge, (−2/−3) may not lie in the gap at all, given the error of the correction for the cell's size.", "These numbers aren't settled, and are only for information. With the Fermi level at the valence-band top, the formation energy came out at 1.48 eV at a charge of +4.", "O₂ is taken as no richer than at 1000 K and 1 bar, and all else is at 0 K. With the Fermi level less than 0.18 eV above the valence-band top, or less than 1.46 eV below the conduction-band bottom, its energy is below zero, so it would form until it had pushed the Fermi level back.", "At a charge of +3, where it isn't stable, the last carriers may be the band's own, which only so small a cell holds near the defect. The size correction reaches 2.1 eV, so the energy at a charge of −4 is less sure. The level (−2/−3) lies inside r²SCAN's own conduction band, and would leave the gap if it moved with that edge to HSE06's. By this method, the last hole at a charge of +2 is bound hardly more deeply, if at all, than one that traps itself in the perfect crystal, which gains 0.97 eV with its self-interaction avoided. So it may belong or pass to the host, and that charge may not be stable. By this method, the last electron at a charge of −3 is bound hardly more deeply, if at all, than one that traps itself in the perfect crystal, which gains perhaps 0.42 eV with its self-interaction avoided. So it may belong or pass to the host, and that charge may not be stable. Its structure at a charge of −3 isn't described here, and may differ by bonds that are broken or made. An electron that might trap itself beside it wasn't sought. Places off the site weren't searched at a charge of 0, and so small an ion may lie lower at one. Only the nearest neighbours are listed, so longer bonds may be left out. HSE06 often makes so wide a gap too narrow, by a few tenths of an eV or, in the widest, by over 2 eV, so levels may lie further from one edge or both than is given, and one just inside the true gap may be missed. The edges' error also passes into the formation energies of charged states, and of those with a shallow or localised carrier.", "Another form of this crystal is 2 meV per atom lower, so this one may be unstable to a distortion that this supercell can't hold."]}, "run_times": {"this_property": ["Our DFT code, r²SCAN single point (60 atoms, 12 k-points): 17 s on 16 vCPUs (AMD EPYC).", "Our DFT code, HSE06 single point with band energies (60 atoms, 6 k-points, bands at 1 k-point): 2.3 min on 32 vCPUs (AMD EPYC).", "Our DFT code, r²SCAN single point with band energies (60 atoms, 36 k-points, bands at 4 k-points): 21 s on 16 vCPUs (AMD EPYC).", "Our DFT code, r²SCAN DFPT Γ-point phonons, permittivity and Born charges with their ground state (60 atoms, 12 k-points, further k-points of its own for the field's response): 6.9 min on 16 vCPUs (AMD EPYC).", "pydefect, finite-size charge corrections, 57 runs: 2 to 4 s each on 4 vCPUs, summing to 2.6 min.", "Its runs, timed or not, include those on the perfect crystal, and any on an element, but not those behind its hull of competing phases."]}}